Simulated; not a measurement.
{"material": "Fm-3m CoSi₂(110) on I4/mmm TiAl₃(112)", "family": "joints between two conductors", "design": {"substrate": "TiAl3", "film": "CoSi2", "fit": 1}, "method": "One abrupt interface between two stoichiometric slabs in vacuum, at 0 K, with the film strained to the substrate. Indices are on the axes of each space group's standard setting. Each crystal was relaxed beforehand in r²SCAN+rVV10 in VASP. The learned potential PET-MAD ranked its faces and endings, and with D3 chose the arrangement, and but for magnetic metals and some other magnets set the film's thinning and inner displacements and each slab's far face, which DFT holds as they are. r²SCAN+rVV10 in our DFT code (PAW, 480 eV, dipole correction) relaxed up to 6 Å on each side of the interface, and the same atoms of each slab alone, for up to three pairs of endings. The values are those of the pair with the highest work of separation less the cost of its two cuts, which is the potential's less what the bare slabs gain in DFT.", "check_against_measurements": {"summary": "The works were compared with published values for 30 pairs. The 6 pairs of solid elements, whose values rest on estimated surface energies, were 0.27 J/m² off (root mean square), but the 24 of a metal on a carbide, nitride or boride, mostly measured as liquid drops and then raised by 28% (the median by which the solid metals' calculated surface energies exceed their liquids' measured surface tensions), were 1.3 J/m² too high on average, and their differences hardly beat predicting none (1.15 against 1.26 J/m²). The work functions of 41 faces, nearly all of elements, were 0.31 eV off, and 0.11 eV too low on average. Works between other compounds, and the distance, are unchecked. About a fifth of the library was added after this comparison: most of its magnets, ordered alloys and semimetals, every crystal of over 24 atoms, and those with Pr, Nd or a noble gas.", "properties": {"work of separation": {"bar": "missed, with an error in a change of 1.18 J/m², against a bar of 0.45 and 1.44 for predicting no change", "least_change_taken_as_resolved": "1.45 J/m²"}, "contact potential": {"bar": "missed, with an error in a change of 0.41 eV, against a bar of 0.30 and 0.82 for predicting no change", "least_change_taken_as_resolved": "0.45 eV"}}}, "warnings": ["Nothing tests how far the two crystals would react in time, or whether this interface could be grown. Other faces, endings or oxygen contents can give very different values."], "substrate": {"formula": "TiAl3", "space_group": "I4/mmm", "lattice_lengths_A": [3.816, 3.816, 8.548], "face": "(112)", "cells_in_the_ending": 1, "outer_planes_before_relaxing": "TiAl₃, TiAl₃ at 2.3 Å", "on_the_relaxed_bare_face": "each element's outermost atom lies at a depth of 0.0 Å for Al and 0.2 Å for Ti", "bare_work_function_eV": 4.22}, "film": {"formula": "CoSi2", "space_group": "Fm-3m", "lattice_lengths_A": [5.308, 5.308, 5.308], "face": "(110)", "cells_in_the_ending": 1, "outer_planes_before_relaxing": "CoSi₂, CoSi₂ at 1.9 Å", "on_the_relaxed_bare_face": "each element's outermost atom lies at a depth of 0.0 Å for Co and 0.1 Å for Si", "note": "The lattice lengths are the unstrained crystal's, and the bare levels the strained film's.", "bare_work_function_eV": 5.02}, "fit": "4 cells of CoSi₂(110) on 3 of TiAl₃(112), with [001] along [1-10], in 81.8 Å² and 156 atoms; the film is strained by +1.7% and +1.0% in the plane and −1.3% along its normal", "values": {"work_of_separation_J_per_m2": 3.28, "shortest_distance_across_A": 2.29, "contact_potential_eV": 0.81}, "standard_errors": {}, "definitions": {"work_of_separation_J_per_m2": "The energy to part the interface into two relaxed slabs, with the film still strained.", "shortest_distance_across_A": "The shortest distance between an atom of the substrate and one of the film.", "contact_potential_eV": "The film's work function less the substrate's, on the bare faces that join."}, "search": ["the learned potential PET-MAD, with D3's dispersion, relaxed 32 placings, and has a work of separation of 3.40 J/m² for this one", "TiAl₃ ends, before relaxing and in one cell of its face, in TiAl₃, TiAl₃ at 2.3 Å", "CoSi₂ ends, before relaxing and in one cell of its face, in CoSi₂, CoSi₂ at 1.9 Å"], "other_endings": [], "bonding": "shortest distance across 2.29 Å (Co–Ti, the film's atom first); contacts within 1.17 times their covalent radii and 0.7 Å of both atoms' shortest: Co–Ti 3.7 per nm² at 2.29–2.52 Å, Co–Al 8.6 per nm² at 2.39–2.83 Å, Si–Al 9.8 per nm² at 2.49–2.67 Å, Si–Ti 7.3 per nm² at 2.56–2.93 Å", "structure": {"cell_A": [[0.0, 5.396, 0.0], [-15.163, 0.0, 0.0], [0.0, 0.0, 38.4]], "symbols": "Ti Al Al Al Ti Al Al Al Ti Al Al Al Ti Al Al Al Ti Al Al Al Ti Al Al Al Ti Al Al Al Ti Al Al Al Ti Al Al Al Ti Al Al Al Ti Al Al Al Ti Al Al Al Ti Al Al Al Ti Al Al Al Ti Al Al Al Ti Al Al Al Ti Al Al Al Ti Al Al Al Co Si Si Co Si Si Co Si Si Co Si Si Co Si Si Co Si Si Co Si Si Co Si Si Co Si Si Co Si Si Co Si Si Co Si Si Co Si Si Co Si Si Co Si Si Co Si Si Co Si Si Co Si Si Co Si Si Co Si Si Co Si Si Co Si Si Co Si Si Co Si Si Co Si Si Co Si Si Co Si Si Co Si Si", "substrate_atoms": 72, "positions_from_the_learned_potential_A": [[-7.2, 2.7, 7.02], [-7.39, 0.0, 6.91], [-9.79, 1.39, 6.97], [-9.79, 4.01, 6.97], [-5.78, 0.0, 9.21], [-5.75, 2.7, 9.27], [-8.3, 4.05, 9.24], [-8.3, 1.35, 9.24], [-9.38, 2.7, 11.52], [-9.38, 5.4, 11.52], [-6.85, 1.35, 11.52], [-6.85, 4.05, 11.52], [-7.93, 0.0, 13.8], [-7.93, 2.7, 13.8], [-5.41, 4.05, 13.8], [-5.41, 1.35, 13.8], [-6.5, 2.74, 16.09], [-6.5, 0.04, 16.03], [-9.0, 1.38, 16.03], [-8.99, 4.09, 16.03], [-9.99, 0.07, 18.27], [-9.94, 2.77, 18.24], [-7.53, 4.12, 18.32], [-7.53, 1.44, 18.29], [-2.14, 2.7, 7.02], [-2.33, 0.0, 6.91], [-4.74, 1.39, 6.97], [-4.74, 4.01, 6.97], [-0.73, 0.0, 9.21], [-0.69, 2.7, 9.27], [-3.24, 4.05, 9.24], [-3.25, 1.35, 9.24], [-4.32, 2.7, 11.52], [-4.32, 5.4, 11.52], [-1.79, 1.35, 11.52], [-1.79, 4.05, 11.52], [-2.88, 5.4, 13.8], [-2.88, 2.7, 13.8], [-0.35, 4.05, 13.8], [-0.35, 1.35, 13.8], [-1.42, 2.65, 16.16], [-1.43, 5.35, 16.07], [-3.98, 1.36, 16.05], [-3.98, 4.06, 16.05], [-5.14, 0.06, 18.3], [-5.01, 2.76, 18.31], [-2.6, 4.02, 18.3], [-2.62, 1.29, 18.28], [-12.25, 2.7, 7.02], [-12.44, 0.0, 6.91], [-14.84, 1.39, 6.97], [-14.85, 4.01, 6.97], [-10.83, 0.0, 9.21], [-10.8, 2.7, 9.27], [-13.35, 4.05, 9.24], [-13.35, 1.35, 9.24], [-14.43, 2.7, 11.52], [-14.43, 5.4, 11.52], [-11.9, 1.35, 11.52], [-11.9, 4.05, 11.52], [-12.99, 0.0, 13.8], [-12.99, 2.7, 13.8], [-10.46, 4.05, 13.8], [-10.46, 1.35, 13.8], [-11.51, 2.71, 16.1], [-11.52, 0.01, 16.01], [-14.08, 1.31, 16.12], [-14.06, 3.99, 16.09], [-0.01, 5.14, 18.41], [-0.0, 2.44, 18.68], [-12.48, 4.07, 18.27], [-12.45, 1.33, 18.25], [-15.15, 0.23, 31.49], [-1.88, 1.48, 31.43], [-1.89, 4.38, 31.44], [-1.88, 2.93, 29.69], [-15.15, 4.26, 29.68], [-15.15, 1.59, 29.68], [-15.15, 0.23, 27.84], [-1.88, 1.56, 27.82], [-1.88, 4.3, 27.82], [-1.88, 2.92, 25.99], [-15.15, 4.25, 25.99], [-15.15, 1.6, 25.99], [-15.15, 0.25, 24.19], [-1.91, 1.55, 24.19], [-1.9, 4.34, 24.2], [-1.91, 2.98, 22.37], [-15.15, 4.3, 22.4], [-15.15, 1.71, 22.46], [-15.16, 0.41, 20.62], [-1.88, 1.58, 20.66], [-1.73, 4.35, 20.59], [-3.78, 0.23, 31.49], [-5.67, 1.48, 31.43], [-5.68, 4.38, 31.44], [-5.67, 2.93, 29.69], [-3.78, 4.26, 29.68], [-3.78, 1.59, 29.68], [-3.78, 0.23, 27.84], [-5.67, 1.56, 27.82], [-5.67, 4.3, 27.82], [-5.67, 2.92, 25.99], [-3.78, 4.25, 25.99], [-3.78, 1.6, 25.99], [-3.81, 0.22, 24.13], [-5.69, 1.55, 24.15], [-5.68, 4.26, 24.12], [-5.67, 2.87, 22.22], [-3.79, 4.28, 22.29], [-3.77, 1.56, 22.3], [-3.69, 0.18, 20.36], [-5.67, 1.46, 20.47], [-5.65, 4.2, 20.45], [-7.57, 0.23, 31.49], [-9.47, 1.48, 31.43], [-9.47, 4.38, 31.44], [-9.46, 2.93, 29.69], [-7.57, 4.26, 29.68], [-7.57, 1.59, 29.68], [-7.57, 0.23, 27.84], [-9.47, 1.56, 27.82], [-9.46, 4.3, 27.82], [-9.46, 2.92, 25.99], [-7.57, 4.25, 25.99], [-7.57, 1.6, 25.99], [-7.58, 0.2, 24.1], [-9.45, 1.56, 24.14], [-9.46, 4.26, 24.12], [-9.47, 2.87, 22.2], [-7.57, 4.23, 22.26], [-7.57, 1.51, 22.24], [-7.57, 0.12, 20.29], [-9.47, 1.46, 20.45], [-9.49, 4.21, 20.43], [-11.36, 0.23, 31.49], [-13.26, 1.48, 31.43], [-13.26, 4.38, 31.44], [-13.26, 2.93, 29.69], [-11.36, 4.26, 29.68], [-11.36, 1.59, 29.68], [-11.36, 0.23, 27.84], [-13.26, 1.56, 27.82], [-13.26, 4.3, 27.82], [-13.26, 2.92, 25.99], [-11.36, 4.25, 25.99], [-11.36, 1.6, 25.99], [-11.34, 0.22, 24.12], [-13.23, 1.56, 24.17], [-13.23, 4.33, 24.19], [-13.24, 2.97, 22.33], [-11.36, 4.28, 22.27], [-11.37, 1.55, 22.28], [-11.44, 0.18, 20.31], [-13.27, 1.58, 20.6], [-13.41, 4.35, 20.55]], "relaxed_positions_A": [[-7.2, 2.7, 7.02], [-7.39, 0.0, 6.91], [-9.79, 1.39, 6.97], [-9.79, 4.01, 6.97], [-5.78, 0.0, 9.21], [-5.75, 2.7, 9.27], [-8.3, 4.05, 9.24], [-8.3, 1.35, 9.24], [-9.38, 2.7, 11.52], [-9.38, 5.4, 11.52], [-6.85, 1.35, 11.52], [-6.85, 4.05, 11.52], [-7.93, 0.0, 13.8], [-7.93, 2.7, 13.8], [-5.41, 4.05, 13.8], [-5.41, 1.35, 13.8], [-6.51, 2.73, 16.11], [-6.49, 0.03, 16.04], [-9.0, 1.37, 16.03], [-9.0, 4.08, 16.03], [-9.99, 0.07, 18.3], [-9.96, 2.77, 18.27], [-7.52, 4.12, 18.33], [-7.52, 1.43, 18.32], [-2.14, 2.7, 7.02], [-2.33, 0.0, 6.91], [-4.74, 1.39, 6.97], [-4.74, 4.01, 6.97], [-0.73, 0.0, 9.21], [-0.69, 2.7, 9.27], [-3.24, 4.05, 9.24], [-3.25, 1.35, 9.24], [-4.32, 2.7, 11.52], [-4.32, 5.4, 11.52], [-1.79, 1.35, 11.52], [-1.79, 4.05, 11.52], [-2.88, 5.4, 13.8], [-2.88, 2.7, 13.8], [-0.35, 4.05, 13.8], [-0.35, 1.35, 13.8], [-1.42, 2.67, 16.18], [-1.42, 5.36, 16.1], [-3.99, 1.37, 16.05], [-3.98, 4.07, 16.05], [-5.14, 0.05, 18.33], [-5.01, 2.75, 18.33], [-2.6, 4.02, 18.34], [-2.62, 1.29, 18.3], [-12.25, 2.7, 7.02], [-12.44, 0.0, 6.91], [-14.84, 1.39, 6.97], [-14.85, 4.01, 6.97], [-10.83, 0.0, 9.21], [-10.8, 2.7, 9.27], [-13.35, 4.05, 9.24], [-13.35, 1.35, 9.24], [-14.43, 2.7, 11.52], [-14.43, 5.4, 11.52], [-11.9, 1.35, 11.52], [-11.9, 4.05, 11.52], [-12.99, 0.0, 13.8], [-12.99, 2.7, 13.8], [-10.46, 4.05, 13.8], [-10.46, 1.35, 13.8], [-11.53, 2.71, 16.11], [-11.51, 0.01, 16.03], [-14.07, 1.32, 16.13], [-14.06, 4.01, 16.08], [-0.02, 5.17, 18.44], [-0.03, 2.47, 18.71], [-12.5, 4.07, 18.3], [-12.45, 1.35, 18.28], [-15.16, 0.21, 31.55], [-1.89, 1.46, 31.5], [-1.89, 4.36, 31.5], [-1.89, 2.91, 29.76], [-15.15, 4.24, 29.75], [-15.15, 1.57, 29.75], [-15.16, 0.21, 27.91], [-1.89, 1.54, 27.89], [-1.89, 4.28, 27.89], [-1.89, 2.91, 26.06], [-15.15, 4.24, 26.06], [-15.15, 1.58, 26.06], [-15.14, 0.23, 24.25], [-1.91, 1.54, 24.24], [-1.9, 4.31, 24.25], [-1.89, 2.96, 22.42], [-15.15, 4.29, 22.45], [-15.16, 1.67, 22.51], [-15.16, 0.4, 20.63], [-1.89, 1.58, 20.69], [-1.75, 4.35, 20.66], [-3.78, 0.21, 31.55], [-5.68, 1.46, 31.5], [-5.68, 4.36, 31.5], [-5.68, 2.91, 29.76], [-3.78, 4.24, 29.75], [-3.78, 1.57, 29.75], [-3.78, 0.21, 27.91], [-5.68, 1.54, 27.89], [-5.68, 4.28, 27.89], [-5.68, 2.91, 26.06], [-3.78, 4.24, 26.06], [-3.78, 1.58, 26.06], [-3.81, 0.2, 24.19], [-5.69, 1.54, 24.19], [-5.69, 4.24, 24.17], [-5.68, 2.86, 22.28], [-3.79, 4.26, 22.34], [-3.78, 1.54, 22.35], [-3.7, 0.17, 20.39], [-5.68, 1.47, 20.5], [-5.66, 4.18, 20.49], [-7.57, 0.21, 31.55], [-9.47, 1.46, 31.5], [-9.47, 4.36, 31.5], [-9.47, 2.91, 29.76], [-7.57, 4.24, 29.75], [-7.57, 1.57, 29.75], [-7.57, 0.21, 27.91], [-9.47, 1.54, 27.89], [-9.47, 4.28, 27.89], [-9.47, 2.91, 26.06], [-7.57, 4.24, 26.06], [-7.57, 1.58, 26.06], [-7.58, 0.19, 24.16], [-9.45, 1.55, 24.18], [-9.46, 4.23, 24.16], [-9.47, 2.86, 22.25], [-7.57, 4.22, 22.3], [-7.57, 1.49, 22.29], [-7.57, 0.12, 20.32], [-9.46, 1.47, 20.48], [-9.49, 4.19, 20.47], [-11.37, 0.21, 31.55], [-13.26, 1.46, 31.5], [-13.26, 4.36, 31.5], [-13.26, 2.91, 29.76], [-11.36, 4.24, 29.75], [-11.36, 1.57, 29.75], [-11.36, 0.21, 27.91], [-13.26, 1.54, 27.89], [-13.26, 4.28, 27.89], [-13.26, 2.91, 26.06], [-11.36, 4.24, 26.06], [-11.36, 1.58, 26.06], [-11.33, 0.2, 24.18], [-13.22, 1.55, 24.22], [-13.24, 4.29, 24.23], [-13.25, 2.95, 22.36], [-11.35, 4.26, 22.32], [-11.37, 1.53, 22.33], [-11.44, 0.16, 20.35], [-13.25, 1.57, 20.63], [-13.4, 4.37, 20.62]], "largest_force_eV_per_A": 0.01}, "run_times": ["structure search with the learned potential PET-MAD and D3 (156 atoms): 223 s on 16 vCPUs (AMD EPYC).", "r²SCAN+rVV10 relaxation of a slab in our DFT code, 3 runs (72 to 156 atoms): 62 to 466 s each on 16 vCPUs (AMD EPYC).", "r²SCAN+rVV10 single point of a slab in our DFT code, 3 runs (72 to 156 atoms): 25 to 154 s each on 16 vCPUs (AMD EPYC)."]}